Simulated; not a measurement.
{"formula": "Ca(HF2)2", "space_group": "Fddd", "property": "elastic stiffness", "method": {"name": "r²SCAN, from the stresses under strains of about 1% with the atoms relaxed, at 0 K", "program": "dft", "known_error": "In our tests of r²SCAN on semiconductors and insulators without moments, the bulk modulus was typically 6% from the measured one (167 crystals), and the shear modulus 4%, mostly too high (57)."}, "notes": ["The constants are the independent ones, in Voigt's notation, with x along a and y in the plane of a and b.", "The first three moduli are a polycrystal's, as Hill's means of Reuss's and Voigt's bounds, and they give the sound speeds and the Debye temperature. The hydrostatic bulk modulus is a single crystal's, in the limit of zero pressure. The minimum conductivity is Cahill's estimate of what vibrations alone would carry in the same solid fully disordered, at high temperature, and isn't the crystal's.", "An elastically stable crystal can still have unstable vibrations.", "The remaining notes are on the crystal's structure and ground state.", "The gap of a halide in r²SCAN is typically 25 to 35% too narrow, by our tests."], "structure": {"origin_choice": 2, "cell": {"a": 5.543, "b": 10.102, "c": 10.517}, "sites": [["Ca", "8a", 0.125, 0.125, 0.125], ["H", "16g", 0.125, 0.125, 0.5053], ["F", "32h", 0.0359, 0.3054, 0.9932]], "relaxed_in": "r²SCAN", "starting_structure": "a calculated one from the Materials Project"}, "values": {"bulk_modulus_GPa": 61.2, "shear_modulus_GPa": 24.5, "young_modulus_GPa": 64.9, "poisson_ratio": 0.32, "elastically_stable": true, "elastic_constants_GPa": {"C11": 131, "C12": 71.4, "C13": 32.9, "C22": 101, "C23": 43.7, "C33": 65.6, "C44": 23.0, "C55": 15.1, "C66": 47.0}, "density_g_per_cm3": 2.66, "hydrostatic_bulk_modulus_GPa": 56.5, "bulk_modulus_bounds_GPa": [56.5, 65.9], "shear_modulus_bounds_GPa": [22.1, 27.0], "universal_anisotropy_index": 1.3, "bulk_over_shear_modulus": 2.5, "young_moduli_along_x_y_z_GPa": [80.4, 50.4, 46.6], "linear_compressibilities_along_x_y_z_per_TPa": [3.34, 2.35, 12.0], "longitudinal_sound_speed_km_per_s": 5.94, "transverse_sound_speed_km_per_s": 3.03, "mean_sound_speed_km_per_s": 3.4, "debye_temperature_K": 462, "minimum_lattice_thermal_conductivity_W_per_m_K": 1.4}, "measured": ["Measured on CaF2(HF)2 (phase not stated): density 2.613 g/cm³."], "ground_state": {"method": "r²SCAN", "program": "dft", "energy_above_hull_meV_per_atom": 0, "magnetic_order": "none"}, "run_times": {"this_property": ["r²SCAN relaxation in a fixed cell for the elastic constants, 7 runs (14 atoms, 160 k-points): from 6 s (1 step) to 14 s (6 steps) on 16 vCPUs (AMD EPYC), summing to 77 s."]}}